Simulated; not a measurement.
{"molecule": "TaF5(NCMe)", "what": "How (acetonitrile)pentafluorotantalum ionises, takes up an electron and breaks into ions, in the gas", "formula": "C2H3F5NTa", "ligands": {"NCMe": "acetonitrile"}, "about": "Each species is calculated as one molecule in vacuum, in its lowest form found. Molecules are chosen to fill series, and some have never been made.", "series": ["The ions of TaF5L (L neutral), in the gas", "Ions by the loss of F from TaF5L (L neutral), in the gas", "Ions by the loss of L from TaF5L (L neutral), in the gas"], "method": {"program": "PySCF 2.15.1, with density fitting. Our own code converges most of its orbitals, by direct minimisation, moves the atoms, and does some of its sums in a faster order.", "structures": "Relaxed in ωB97X-D3(BJ) and def2-TZVP (def2-SVP on C and H past 12 atoms), with core potentials beyond Kr, and with diffuse s and p functions for an anion. Differences of its forces gave the harmonic vibrations. Hirshfeld's charges and spins rest on spherical, spin-restricted Hartree–Fock atoms in their ground configurations, with fractional fillings.", "search": "A neutral's shapes, conformers and spins were searched with the learned potential OrbMol-v2, and then with DFT. Each ion was relaxed in its likely spins, first in def2-SVP, from the neutral's structure, from forms that the potential proposed and, with up to 8 atoms, from stretched and bent ones. It's the lowest form that any start reached, even if its bonds changed. Other isomers weren't searched for, and may lie lower. Anions were also given a start with an acetonitrile bound side-on. TaF4(NCMe)⁻ also started with the acetonitrile split into CH3 and CN. For TaF5(NCMe)⁺ and TaF4(NCMe)⁻, a low form with other bonds that the search had passed over was then tried in ωB97M-V. DFT then also relaxed TaF4(NCMe)⁻ from the potential's forms with an acetonitrile split into CH3 and CN on the metal. Whatever its spin, such a further form is given only if, with the shared terms, it's over 0.05 eV below the first in ωB97M-V, and below it in another functional too.", "energies": "Differences of single points on those structures, with all electrons and scalar relativity (X2C), in x2c-TZVPPall with diffuse s, p and d functions (on H, x2c-TZVPall with a diffuse s). Each electronic state is the lowest found in ωB97X-D3(BJ), and the other methods start from it. Open shells are unrestricted, and so is a singlet where that was found to lower it. The main method is ωB97M-V, whose VV10 term is added after convergence, and B2GP-PLYP is a double hybrid. Each species has the spin that is lowest in ωB97M-V, unless all three other functionals put another lower. PBE0, and r²SCAN more so, tend to spread a hole or an extra electron too widely, which makes such ions too stable. An anion counts only if it holds its electron, in ωB97M-V and at its own structure, since the energy of one that doesn't depends on the basis.", "shared_terms": "Every method's value includes the same spin–orbit shift, from two-component X2C with Boettger's screening, in a split-valence basis, with 30% exact and 70% non-collinear Slater exchange, whose spin part is scaled where a transition metal's spin would otherwise change. In tests that scaling itself lowered a state by up to 0.14 eV (2% of an ionisation energy), and which states had it isn't recorded. The shift can also miss much of a degenerate level's lowering, which matters most in small radicals of heavy metals. Adiabatic values and thresholds are for 0 K, with the same unscaled zero-point energies. Vertical ones have none. An affinity is positive where the anion lies below the neutral.", "neutrals_whose_search_was_refined_in_PBE0-D3(BJ)_in_dft": ["TaF5(NCMe)", "TaF5", "MeCN"]}, "checks_against_measurements": ["On 24 measured vertical ionisation energies of transition metals' compounds (d⁰ and d¹⁰ halides and oxides, metallocenes and two carbonyls), ωB97M-V is off by a mean of 0.22 eV (2.3%), which passes the limit of 5% that was set beforehand, as do its trends. It had no case like this one, so this counts as unchecked.", "On 23 measured adiabatic ionisation energies of transition metals' compounds (small oxides, carbonyls, Cp compounds and three monofluorides), ωB97M-V is off by a mean of 0.22 eV (2.9%), which passes the limit of 5% that was set beforehand, as do its trends. It had no case like this one, so this counts as unchecked.", "On 36 measured adiabatic electron affinities of transition metals' compounds (mostly oxides and carbonyls, with only two halides), ωB97M-V is off by a mean of 0.20 eV (9.8%), which passes the limit of 12% that was set beforehand, as do its trends. It had no case like this one, so this counts as unchecked.", "On 14 measured vertical detachment energies (two thirds of them of metal halides' closed-shell anions), ωB97M-V is off by a mean of 0.13 eV (2.7%), but that is too few to judge. It gave no value for 1 more. Its mean signed error is -2.0%, and its largest is 0.22 eV. Its differences between related molecules are 17% off, and 5 of the 5 that are clearly not zero have the right sign. The other methods' mean errors are PBE0-D3(BJ) 11.1% on 14, r²SCAN-D4 15.0% on 14, B2GP-PLYP-D3(BJ) 5.4% on 14, CCSD(T) 1.2% on 14.", "On 16 measured thresholds of dissociative ionisation (of halomethanes, three hydrides and three carbonyls), ωB97M-V is off by a mean of 0.25 eV (2.1%), which passes the limit of 3% that was set beforehand, as do its trends. It had no case like this one, so this counts as unchecked.", "Vertical affinities and the other thresholds have no check of their own."], "check_of_the_search": "120 of these molecules, of up to 25 atoms, were drawn at random and calculated again from other starts, with twice the search. Of 63 main-group ones, 59 kept their ionisation energies and adiabatic affinity within 0.05 eV (about 0.5% of an ionisation energy), and in 1 a value changed by over 0.2 eV or only one search found the ion. Of 57 with a transition metal, 54 kept their ionisation energies and adiabatic affinity within 0.05 eV (about 0.5% of an ionisation energy), and in none a value changed by over 0.2 eV or only one search found the ion.", "check_in_a_second_code": "Psi4 1.11 repeated ωB97M-V's single points for 56 small molecules drawn at random, from its own first guess and with no search for the electronic state. Of 99 adiabatic ionisation energies and affinities, 88 agree within 0.02 eV (about 0.2% of an ionisation energy, or 1% of an affinity), and 9 differ by over 0.1 eV. In 8 of those Psi4's total energies are the higher, as they would be if it stopped in a higher state. The median difference is 0.3 meV. ", "doubts": ["Some of these results are doubtful; see the notes after them."], "ionisation": {"vertical_ionisation_energy": {"eV": {"ωB97M-V": 13.5, "PBE0-D3(BJ)": 12.86, "r²SCAN-D4": 12.21, "B2GP-PLYP-D3(BJ)": 13.96}, "agreement": "They agree on its sign, and span 1.75 eV (13% of ωB97M-V's).", "of_which_eV": {"spin–orbit": 0.0}}, "adiabatic_ionisation_energy": {"the_ion_is": "rearranged", "eV": {"ωB97M-V": 11.86, "PBE0-D3(BJ)": 11.64, "r²SCAN-D4": 11.57, "B2GP-PLYP-D3(BJ)": 12.08}, "agreement": "They agree on its sign, and span 0.51 eV (4% of ωB97M-V's).", "of_which_eV": {"zero-point": -0.01, "spin–orbit": -0.04}}, "the_ion's_relaxation_from_the_neutral's_structure_in_ωB97M-V_eV": -1.59, "the_orbital_that_is_emptied_in_ωB97M-V": {"percent_on": {"F 2p": 85, "N 2p": 7, "C 2p": 5}, "rms_radius_Å": 2.1, "without_that_electron_it_is_a": "doublet"}, "notes": ["TaF5(NCMe)⁺ has 1 new F–C contact at a bonding distance (1.47 Å).", "A spectrum is unlikely to show the adiabatic value, since that form is so unlike the neutral, and a barrier may lie between them.", "In the search's def2-SVP, the lowest form with the neutral's bonds is a doublet 0.2 eV higher, which may not be a minimum."]}, "attachment": {"adiabatic_electron_affinity": {"eV": {"ωB97M-V": 1.08, "PBE0-D3(BJ)": 1.26, "r²SCAN-D4": 1.32, "B2GP-PLYP-D3(BJ)": 1.08}, "agreement": "They agree on its sign, and span 0.24 eV (22% of ωB97M-V's).", "of_which_eV": {"zero-point": 0.07, "spin–orbit": -0.01}}, "anion's_vertical_detachment_energy": {"eV": {"ωB97M-V": 2.92, "PBE0-D3(BJ)": 3.08, "r²SCAN-D4": 3.02, "B2GP-PLYP-D3(BJ)": 2.82}, "agreement": "They agree on its sign, and span 0.26 eV (9% of ωB97M-V's).", "of_which_eV": {"spin–orbit": 0.0}}, "the_extra_electron's_orbital_in_the_relaxed_anion_in_ωB97M-V": {"percent_on": {"C 2p": 36, "N 2p": 28, "Ta 5d": 11, "C 2s": 10, "F 2p": 5, "H 1s": 4, "beyond the free atoms' filled and partly filled shells": 6}, "rms_radius_Å": 1.9, "without_that_electron_it_is_a": "singlet"}, "notes": ["At the neutral's structure, TaF5(NCMe)⁻ isn't bound in these calculations, so no vertical affinity is given.", "With its dipole of 8.5 D in ωB97M-V, the neutral probably does hold an electron at its own structure, in a diffuse orbital, by up to a few tenths of an eV."]}, "breaking": {"a_threshold_is": "The least energy that an electron has to bring, for two parts at rest in their lowest forms. An ion can appear later than that, since no barrier or rate of breaking is calculated, and attachment happens only at the molecule's resonances, which aren't calculated either. A negative threshold means that the step gives out energy. To break a bond into neutrals or an ion pair, an electron usually has to excite the molecule first, which can take several eV more than the energy given. Only the breaks that are listed were calculated, and another, such as one within a ligand or the loss of H2 or HX, may need less.", "breaks": [{"parts": [{"species": "TaF4(NCMe)", "name": "(acetonitrile)tetrafluorotantalum", "spins": {"TaF4(NCMe)": "doublet", "TaF4(NCMe)⁺": "singlet", "TaF4(NCMe)⁻": "singlet"}, "in_ωB97M-V_eV": {"adiabatic ionisation energy": 6.09, "adiabatic electron affinity, to TaF4(NCMe)⁻ (rearranged)": 3.16}, "notes": ["TaF4(NCMe)⁻ has 1 stretched or broken Ta–N bond (3.43 Å), 1 stretched or broken C–C bond (2.81 Å) and 2 new Ta–C contacts at a bonding distance (2.20, 2.27 Å).", "In the search's def2-SVP, the lowest form with the neutral's bonds is a singlet 1.3 eV higher, which may not be a minimum."]}, {"species": "F", "name": "fluorine atom", "spins": {"F": "doublet", "F⁺": "triplet", "F⁻": "singlet"}, "in_ωB97M-V_eV": {"adiabatic ionisation energy": 17.43, "adiabatic electron affinity": 3.34}}], "thresholds": [{"bond dissociation energy at 0 K": "TaF5(NCMe) → TaF4(NCMe) + F", "eV": {"ωB97M-V": 6.2, "PBE0-D3(BJ)": 6.07, "r²SCAN-D4": 6.3, "B2GP-PLYP-D3(BJ)": 6.28}, "agreement": "They agree on its sign, and span 0.23 eV (4% of ωB97M-V's).", "of_which_eV": {"zero-point": -0.1, "spin–orbit": -0.01}}, {"dissociative ionisation": "e⁻ + TaF5(NCMe) → TaF4(NCMe)⁺ + F + 2 e⁻", "eV": {"ωB97M-V": 12.29, "PBE0-D3(BJ)": 12.1, "r²SCAN-D4": 12.25, "B2GP-PLYP-D3(BJ)": 12.29}, "agreement": "They agree on its sign, and span 0.19 eV (2% of ωB97M-V's).", "of_which_eV": {"zero-point": -0.05, "spin–orbit": -0.03}, "dissociation_energy_of_TaF5(NCMe)⁺_into_these_in_ωB97M-V_eV": 0.42}, {"dissociative ionisation": "e⁻ + TaF5(NCMe) → TaF4(NCMe) + F⁺ + 2 e⁻", "eV": {"ωB97M-V": 23.63, "PBE0-D3(BJ)": 23.5, "r²SCAN-D4": 23.83, "B2GP-PLYP-D3(BJ)": 23.65}, "agreement": "They agree on its sign, and span 0.33 eV (1% of ωB97M-V's).", "of_which_eV": {"zero-point": -0.1, "spin–orbit": -0.01}, "dissociation_energy_of_TaF5(NCMe)⁺_into_these_in_ωB97M-V_eV": 11.76}, {"dissociative attachment": "e⁻ + TaF5(NCMe) → TaF4(NCMe)⁻ (rearranged) + F", "eV": {"ωB97M-V": 3.04, "PBE0-D3(BJ)": 3.11, "r²SCAN-D4": 3.24, "B2GP-PLYP-D3(BJ)": 3.09}, "agreement": "They agree on its sign, and span 0.20 eV (7% of ωB97M-V's).", "of_which_eV": {"zero-point": -0.2, "spin–orbit": 0.0}, "dissociation_energy_of_TaF5(NCMe)⁻_into_these_in_ωB97M-V_eV": 4.13}, {"dissociative attachment": "e⁻ + TaF5(NCMe) → TaF4(NCMe) + F⁻", "eV": {"ωB97M-V": 2.86, "PBE0-D3(BJ)": 2.85, "r²SCAN-D4": 3.02, "B2GP-PLYP-D3(BJ)": 2.92}, "agreement": "They agree on its sign, and span 0.17 eV (6% of ωB97M-V's).", "of_which_eV": {"zero-point": -0.1, "spin–orbit": -0.01}, "dissociation_energy_of_TaF5(NCMe)⁻_into_these_in_ωB97M-V_eV": 3.95}, {"ion pair": "e⁻ + TaF5(NCMe) → TaF4(NCMe)⁺ + F⁻ + e⁻", "eV": {"ωB97M-V": 8.95, "PBE0-D3(BJ)": 8.88, "r²SCAN-D4": 8.96, "B2GP-PLYP-D3(BJ)": 8.93}, "agreement": "They agree on its sign, and span 0.08 eV (1% of ωB97M-V's).", "of_which_eV": {"zero-point": -0.05, "spin–orbit": -0.03}}]}, {"parts": [{"species": "TaF5", "name": "tantalum pentafluoride", "spins": {"TaF5": "singlet", "TaF5⁺": "doublet", "TaF5⁻": "doublet"}, "in_ωB97M-V_eV": {"adiabatic ionisation energy": 13.36, "adiabatic electron affinity": 1.2}}, {"species": "MeCN", "name": "acetonitrile", "spins": {"MeCN": "singlet", "MeCN⁺": "doublet"}, "in_ωB97M-V_eV": {"adiabatic ionisation energy": 11.86}, "notes": ["No form of MeCN⁻ was found that holds its electron and lies less than 1 eV above MeCN, in ωB97X-D3(BJ) and without zero-point energy."]}], "thresholds": [{"bond dissociation energy at 0 K": "TaF5(NCMe) → TaF5 + MeCN", "eV": {"ωB97M-V": 0.99, "PBE0-D3(BJ)": 0.94, "r²SCAN-D4": 0.96, "B2GP-PLYP-D3(BJ)": 1.04}, "agreement": "They agree on its sign, and span 0.10 eV (10% of ωB97M-V's).", "of_which_eV": {"zero-point": -0.05, "spin–orbit": -0.01}}, {"dissociative ionisation": "e⁻ + TaF5(NCMe) → TaF5⁺ + MeCN + 2 e⁻", "eV": {"ωB97M-V": 14.35, "PBE0-D3(BJ)": 14.2, "r²SCAN-D4": 14.29, "B2GP-PLYP-D3(BJ)": 14.42}, "agreement": "They agree on its sign, and span 0.22 eV (2% of ωB97M-V's).", "of_which_eV": {"zero-point": -0.08, "spin–orbit": -0.04}, "dissociation_energy_of_TaF5(NCMe)⁺_into_these_in_ωB97M-V_eV": 2.48}, {"dissociative ionisation": "e⁻ + TaF5(NCMe) → TaF5 + MeCN⁺ + 2 e⁻", "eV": {"ωB97M-V": 12.85, "PBE0-D3(BJ)": 12.72, "r²SCAN-D4": 12.64, "B2GP-PLYP-D3(BJ)": 13.1}, "agreement": "They agree on its sign, and span 0.46 eV (4% of ωB97M-V's).", "of_which_eV": {"zero-point": -0.19, "spin–orbit": -0.01}, "dissociation_energy_of_TaF5(NCMe)⁺_into_these_in_ωB97M-V_eV": 0.99}, {"dissociative attachment": "e⁻ + TaF5(NCMe) → TaF5⁻ + MeCN", "eV": {"ωB97M-V": -0.21, "PBE0-D3(BJ)": -0.17, "r²SCAN-D4": -0.07, "B2GP-PLYP-D3(BJ)": -0.06}, "agreement": "They agree on its sign, and span 0.15 eV (71% of ωB97M-V's).", "of_which_eV": {"zero-point": -0.1, "spin–orbit": 0.0}, "dissociation_energy_of_TaF5(NCMe)⁻_into_these_in_ωB97M-V_eV": 0.87}, {"ion pair": "e⁻ + TaF5(NCMe) → TaF5⁻ + MeCN⁺ + e⁻", "eV": {"ωB97M-V": 11.65, "PBE0-D3(BJ)": 11.62, "r²SCAN-D4": 11.61, "B2GP-PLYP-D3(BJ)": 12.0}, "agreement": "They agree on its sign, and span 0.39 eV (3% of ωB97M-V's).", "of_which_eV": {"zero-point": -0.24, "spin–orbit": 0.0}}]}], "notes": ["In ωB97M-V the lowest dissociative ionisation here is e⁻ + TaF5(NCMe) → TaF4(NCMe)⁺ + F + 2 e⁻, at 12.29 eV. It's the lowest in the other methods too.", "In ωB97M-V the lowest dissociative attachment here is e⁻ + TaF5(NCMe) → TaF5⁻ + MeCN, at -0.21 eV. It's the lowest in the other methods too."]}, "structures": [{"species": "TaF5(NCMe)", "spin": "singlet", "in_ωB97X-D3(BJ)": {"parts": [{"part": "Ta", "count": 1, "Hirshfeld_charge_e": 0.88}, {"part": "F", "count": 4, "distances_Å": {"Ta–F": 1.887}, "Hirshfeld_charge_e": -0.24}, {"part": "F", "count": 1, "distances_Å": {"Ta–F": 1.853}, "Hirshfeld_charge_e": -0.2}, {"part": "NCMe", "count": 1, "distances_Å": {"Ta–N": 2.304}, "Hirshfeld_charge_e": 0.29}], "angles_degrees": {"F–Ta–F": [89, 98, 163, 164], "F–Ta–N": [82, 180]}, "zero_point_energy_eV": 1.601, "atoms_Å": "Ta 0.000 0.000 0.000; F -1.184 1.308 0.670; F 0.874 -1.258 -1.103; F -1.284 -1.317 0.418; F 0.970 1.371 -0.860; F 1.070 -0.183 1.501; C -2.772 0.448 -4.013; C -1.960 0.322 -2.814; N -1.322 0.223 -1.874; H -3.269 1.419 -4.012; H -2.131 0.364 -4.891; H -3.519 -0.347 -4.027"}}, {"species": "TaF5(NCMe)⁺", "spin": "doublet", "⟨S²⟩_in_ωB97M-V": 0.76, "starts_relaxed": {"by the learned potential": 24, "by DFT": 4}, "in_ωB97X-D3(BJ)": {"parts": [{"part": "Ta", "count": 1, "Hirshfeld_charge_e": 1.18, "Hirshfeld_spin": 0.01}, {"part": "F", "count": 3, "distances_Å": {"Ta–F": 1.82}, "Hirshfeld_charge_e": -0.13, "Hirshfeld_spin": 0.01}, {"part": "F", "count": 1, "distances_Å": {"Ta–F": 1.809}, "Hirshfeld_charge_e": -0.12, "Hirshfeld_spin": 0.0}, {"part": "F", "count": 1, "distances_Å": {"Ta–F": 2.253}, "Hirshfeld_charge_e": 0.0, "Hirshfeld_spin": 0.09}, {"part": "NCMe", "count": 1, "distances_Å": {"Ta–N": 3.263}, "Hirshfeld_charge_e": 0.33, "Hirshfeld_spin": 0.88}], "angles_degrees": {"F–Ta–F": [78, 81, 82, 99, 100, 116, 120, 178], "F–Ta–N": [43, 64, 65, 122, 138]}, "zero_point_energy_eV": 1.594, "atoms_Å": "Ta 0.000 0.000 0.000; F -0.445 1.439 -1.022; F 1.520 0.635 0.748; F -0.999 -0.250 1.497; F -1.927 -0.783 -0.868; F 0.659 -1.509 -0.774; C -3.541 -1.409 -2.579; C -2.166 -0.954 -2.313; N -1.162 -0.675 -2.973; H -4.248 -0.672 -2.191; H -3.707 -2.371 -2.090; H -3.669 -1.513 -3.656"}}, {"species": "TaF5(NCMe)⁻", "spin": "doublet", "⟨S²⟩_in_ωB97M-V": 0.75, "starts_relaxed": {"by the learned potential": 24, "by DFT": 3}, "in_ωB97X-D3(BJ)": {"parts": [{"part": "Ta", "count": 1, "Hirshfeld_charge_e": 0.76, "Hirshfeld_spin": 0.12}, {"part": "F", "count": 3, "distances_Å": {"Ta–F": 1.929}, "Hirshfeld_charge_e": -0.3, "Hirshfeld_spin": 0.02}, {"part": "F", "count": 2, "distances_Å": {"Ta–F": 1.913}, "Hirshfeld_charge_e": -0.28, "Hirshfeld_spin": 0.0}, {"part": "NCMe", "count": 1, "distances_Å": {"Ta–N": 2.058}, "Hirshfeld_charge_e": -0.31, "Hirshfeld_spin": 0.83}], "angles_degrees": {"F–Ta–F": [87, 90, 93, 173, 174], "F–Ta–N": [87, 93, 179]}, "zero_point_energy_eV": 1.53, "atoms_Å": "Ta 0.000 0.000 0.000; F -0.977 0.958 1.359; F 1.130 -0.955 -1.228; F -0.675 -1.653 0.685; F 0.496 1.659 -0.814; F 1.492 0.023 1.208; C -3.920 0.540 -1.970; C -2.526 -0.025 -2.065; N -1.607 -0.010 -1.285; H -4.649 -0.261 -2.116; H -4.088 1.020 -0.999; H -4.069 1.268 -2.771"}}], "notes_on_the_results": {"doubts": ["ωB97M-V probably spreads the hole over the fluorines too widely. For 112 smaller fluorides where r²SCAN is similarly low, its vertical ionisation energy was a median 0.31 eV (2%) below CCSD(T)'s, and mostly 0.1 to 0.5 eV.", "In B2GP-PLYP-D3(BJ), TaF5(NCMe)⁺ at the neutral's structure slid away from the electronic state that it started in."]}, "run_times": ["ωB97X-D3(BJ) relaxations of a neutral species, with its vibrations, and its single points in four functionals and with spin–orbit coupling, and its ions at that structure, its Hartree–Fock orbitals and its dipole in small fields, in PySCF, 3 runs (6 to 12 atoms): 746 to 1,968 s each on 8 vCPUs (AMD EPYC, Intel Xeon).", "search over the ions' shapes, conformers and spins, with the learned potential OrbMol-v2, 4 runs (6 to 12 atoms): 21 to 92 s each on 4 vCPUs (AMD EPYC, Intel Xeon).", "ωB97X-D3(BJ) relaxations of a cation, with its vibrations, and its single points in four functionals and with spin–orbit coupling, in PySCF, 3 runs (6 to 12 atoms): 692 to 2,435 s each on 8 vCPUs (AMD EPYC).", "ωB97X-D3(BJ) relaxations of an anion, with its vibrations, and its single points in four functionals and with spin–orbit coupling, in PySCF, 4 runs (6 to 12 atoms): 738 to 2,702 s each on 8 vCPUs (AMD EPYC, Intel Xeon).", "ωB97X-D3(BJ) relaxations of a cation, with a single point in ωB97M-V, in PySCF (12 atoms): 112 s on 8 vCPUs (AMD EPYC).", "search over shapes, conformers and spins, with the learned potential OrbMol-v2 (11 atoms): 40 s on 4 vCPUs (AMD EPYC).", "ωB97X-D3(BJ) relaxations of an anion, with a single point in ωB97M-V, in PySCF (11 atoms): 98 s on 8 vCPUs (AMD EPYC).", "ωB97X-D3(BJ) relaxations of a neutral species, with its vibrations, and its single points in four functionals and with spin–orbit coupling, and its ions at that structure, its Hartree–Fock orbitals and its dipole in small fields, in PySCF, 2 runs (1 to 6 atoms): 14 to 127 s each on 4 vCPUs (AMD EPYC).", "ωB97X-D3(BJ) relaxations of a cation, with its vibrations, and its single points in four functionals and with spin–orbit coupling, in PySCF, 2 runs (1 to 6 atoms): 10 to 126 s each on 4 vCPUs (AMD EPYC).", "ωB97X-D3(BJ) relaxations of an anion, with its vibrations, and its single points in four functionals and with spin–orbit coupling, in PySCF (1 atoms): 13 s on 4 vCPUs (AMD EPYC).", "ωB97X-D3(BJ) relaxations of an anion, in PySCF (6 atoms): 135 s on 4 vCPUs (AMD EPYC)."]}